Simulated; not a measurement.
{"formula": "NaPbBi", "space_group": "Cmc2_1", "property": "orbital make-up of the electronic states", "method": {"name": "r²SCAN+rVV10, with Löwdin's projections of the states", "program": "our DFT code", "known_error": "In our tests on 61 crystals, our DFT code and VASP agreed within 0.05 eV on a centre and 1 point on a share nine times in ten, but another choice of orbitals often changes a share by 10 to 60% of itself, and typically moves a centre by 0.1 eV, or by 0.3 for an early metal's d and 0.7 for a metal's p."}, "notes": ["Our DFT code projects the states on free atoms' orbitals, made orthogonal by Löwdin's method, and our own script averages over energy, so counts and shares are approximate.", "A shell's centre is the mean energy of the middle 80% of its filled states, over all its element's atoms, and its marks are the means around their 10% and 90% points. Its count includes its share of the bonds, so a formally empty shell has one too.", "Energies are from the Fermi level, and states are counted down to −17 eV. A shell may have gaps between its marks, so its centre is a mean and needn't be a level. Weight in a distant band can pull a mark far out, and the centre too.", "Densities of states are of both spins, and are converged to about 5%, except beside narrow peaks and in dips. Those at the Fermi level are averaged over about 0.1 eV, so beside a steep edge they take in its tail.", "The rest of the states lies in shells that aren't named, such as most elements' outer s, or in no orbital, as between the atoms. Most metals' empty p shells aren't projected on, so their neighbours' counts and shares take in part of that weight.", "These states are calculated without spin–orbit coupling, which would split Bi 6p and Pb 6p."], "caution": "The crystal's structure or ground state is in some doubt; see the notes after the results.", "values": {"filled_shells": {"Pb 6s": {"electrons_per_atom": 1.8, "centre_eV": -8.4, "lower_mark_eV": -10.7, "upper_mark_eV": -3.7}, "Pb 6p": {"electrons_per_atom": 2.4, "centre_eV": -2.51, "lower_mark_eV": null, "upper_mark_eV": -0.9}, "Bi 6s": {"electrons_per_atom": 1.8, "centre_eV": -10.83, "lower_mark_eV": -11.8, "upper_mark_eV": -6.4}, "Bi 6p": {"electrons_per_atom": 3.5, "centre_eV": -2.31, "lower_mark_eV": -5.7, "upper_mark_eV": -0.9}}, "states_at_the_fermi_level_per_eV_per_atom": 0.2, "mean_states_per_eV_per_atom_in_ranges_from_the_fermi_level": {"−1.5 to 0 eV": 0.38, "−0.3 to 0 eV": 0.21, "0 to 0.3 eV": 0.19, "0 to 1.5 eV": 0.4}, "shares_at_the_fermi_level_percent": {"Pb 6p": 37, "Bi 6p": 36, "Pb 6s": 8, "Bi 6s": 5, "the rest": 13}, "states_at_the_fermi_level_per_eV_per_atom_of_its_element": {"Pb 6s": 0.048, "Pb 6p": 0.22, "Bi 6s": 0.031, "Bi 6p": 0.21}}, "structure": {"cell": {"a": 4.925, "b": 10.453, "c": 7.375}, "sites": [["Na", "4a", 0, 0.0332, 0], ["Pb", "4a", 0, 0.3354, 0.2156], ["Bi", "4a", 0, 0.3498, 0.7916]], "relaxed_in": "r²SCAN+rVV10", "starting_structure": "a calculated one from the Alexandria database"}, "ground_state": {"method": "r²SCAN+rVV10", "program": "our DFT code", "energy_above_hull_meV_per_atom": 1, "magnetic_order": "none"}, "notes_on_the_results": {"notes": ["Part of Pb 6p lies far down, among the s bands, which pull its lower mark down to −7.3 eV, so that isn't given as a value.", "Within 1.5 eV of the Fermi level the density of states, per eV and atom and averaged over about 0.1 eV, is highest (0.63) at −1.15 eV. Within 1.5 eV of the Fermi level it is lowest (0.18) at +0.15 eV.", "The remaining notes are on the crystal's structure and ground state.", "Learned potentials relaxed some other structures of this formula and put them higher, and DFT didn't calculate them, so one may still be lower."]}, "run_times": {"this_property": ["Our DFT code, r²SCAN+rVV10 single point with density of states (6 atoms, 320 k-points, 2,025-point k-mesh for the density of states): 44 s on 16 vCPUs (Intel Xeon)."]}}